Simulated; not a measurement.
{"material": "amorphous SiO₂/largely crystalline HfO₂ with an oxide layer of 50% Po and 50% Ti", "family": "dipole layers between amorphous silica and largely crystalline hafnia", "design": {"dopant": "Po", "codopant": "Ti", "share": 50}, "added_cations_1e14_per_cm2": {"Po": 3.63, "Ti": 3.63}, "method": "Learned potentials made this structure. NEP89 quenched the two films, and PET-MAD relaxed them, and then, with every mass set to 25 u, melted the middle of the stack at 5000 K, held it at 3200 K for 4.5 ps, cooled it to 1400 K in 9 ps and then to 100 K, and relaxed it. r²SCAN at 500 eV (PAW, Γ point, dipole correction) then relaxed it for up to 12 steps, towards 0.12 eV/Å. Atoms tagged 0 stayed where the potentials put them, and those tagged 2 moved as one body. The undoped stacks' and crystalline oxides' values were calculated beforehand in the DFT code, with the same PAW files. A threshold shift is the vacuum step of a blank, which is the same stack with a layer of HfO₂, less this stack's.", "check_against_measurements": "This method missed its check: for six elements, differences between mean shifts were 0.32 V off, where 0.25 was allowed and predicting no change gives 0.44. That supports a large change's direction, and not its size. The other quantities are unchecked. No measured shift was compared for Po. Measured with Ti alone, in other stacks: about +0.25 V for 1 nm of its oxide (Maeng et al., Applied Physics Letters 96, 082905, 2010).", "limits": "There is no silicon channel, gate metal or fixed charge, and the layer was put at the interface by hand. The potentials have no explicit long-range electrostatics. PET-MAD's energies favour large dipoles more than r²SCAN's do, so it probably exaggerates differences between layers. The slab's free faces can set its gap. The melt's height is fixed by an assumed volume for each oxide, which the added thickness mostly repeats.", "note": "This is one small glass. Its step scatters from glass to glass by 0.6 to 1.2 V, depending on the layer, so only the mean of many is a prediction. A state's shares are as the DFT code divides it among the atoms, and another division would give other shares.", "zero_of_the_shifts": "The blank only adds HfO₂ to HfO₂, which should shift nothing, yet its vacuum step lies 0.26 ± 0.05 V from that of the stack with no layer, for an unknown cause. So the zero of these shifts is unsure by about that much, and those from the blank were mostly more negative than the measured ones.", "threshold_shift_of_all_cells_V": {"mean": -0.823, "standard_error": 0.069, "cells": 125, "mean_from_the_stack_with_no_layer": -0.55}, "r2SCAN": {"vacuum_step_hafnia_less_silica_eV": -0.527, "slab_gap_eV": 2.814, "highest_filled_state_shares": {"O": 0.95, "Si": 0.0, "Hf": 0.05, "Po": 0.0, "Ti": 0.0}, "lowest_empty_state_shares": {"O": 0.38, "Si": 0.02, "Hf": 0.0, "Po": 0.37, "Ti": 0.22}, "threshold_shift_V": -1.091, "largest_force_left_eV_per_angstrom": 0.101, "dopants": {"Po": {"effective_coordination_number": 3.43, "oxygen_bond_angstrom": 2.043, "share_of_its_oxygens_on_Si": 0.54, "share_of_its_oxygens_on_Hf": 0.15}, "Ti": {"effective_coordination_number": 4.16, "oxygen_bond_angstrom": 1.869, "share_of_its_oxygens_on_Si": 0.33, "share_of_its_oxygens_on_Hf": 0.4}}, "Si_O_Si_bridges": 39, "oxygens_on_one_Si": 18, "O_O_bonds": 0}, "structure_from_the_learned_potentials": {"cell_angstrom": [10.5, 10.5, 29.0], "elements": "O O O O Si O Si O O O O O Si O O Si Si Si O Si Si O O O Si O Si O O Si O O O Si O O O O O Si Si O O Si O O O O O Si Si O O O O O O Si Si O Si O O O Si Si O O Si O O Si O O Hf Hf O O O O O O O O O Hf Hf O Hf O Hf Hf Hf Hf O O Hf O Hf O O O O O O O O Hf Hf O Hf Hf Hf O O O Hf O O O O O O Hf O Hf O O O O O O Hf Hf O O O Hf O O O O Hf Hf O Po O O O Po Ti O O Ti O O O Po O O Ti O O O O O Ti Po", "tags": "101100001101111010111001000011101101111100010001011101000000111001010010112112121122211212111222212212111212222211222221211211111212212111122212111111111111111111111111", "positions_angstrom": [[4.202, 7.994, 10.272], [8.443, 6.073, 7.652], [6.525, 5.38, 12.072], [5.354, 9.948, 11.705], [9.724, 2.888, 8.133], [2.887, 0.908, 7.837], [4.263, 3.494, 6.805], [10.034, 6.24, 5.642], [0.82, 9.263, 9.887], [3.182, 1.324, 13.252], [4.219, 4.968, 6.138], [10.248, 6.602, 9.919], [3.547, 1.788, 9.118], [5.092, 5.57, 9.881], [4.037, 6.022, 14.188], [7.697, 0.242, 5.663], [2.39, 0.981, 11.842], [8.454, 5.959, 6.018], [7.21, 1.204, 11.134], [0.97, 6.434, 11.011], [3.684, 4.693, 15.069], [3.634, 6.554, 8.0], [2.22, 6.694, 5.836], [8.873, 3.166, 11.718], [1.938, 1.7, 6.751], [7.77, 4.581, 5.428], [6.352, 8.117, 5.922], [4.83, 7.526, 5.778], [7.871, 5.738, 10.012], [6.001, 0.327, 10.516], [6.755, 3.464, 10.093], [3.028, 2.708, 6.049], [8.901, 8.789, 8.825], [9.187, 5.728, 9.043], [8.655, 2.882, 6.946], [9.002, 2.051, 9.352], [3.87, 8.247, 12.916], [2.27, 3.922, 14.712], [0.795, 0.73, 12.088], [7.996, 2.493, 10.554], [7.491, 9.409, 8.306], [9.236, 10.458, 5.219], [0.541, 7.594, 7.736], [3.34, 0.723, 14.836], [6.641, 9.567, 5.19], [3.904, 3.24, 8.398], [10.012, 4.357, 8.768], [6.695, 9.69, 9.637], [6.643, 8.289, 7.505], [3.805, 6.556, 9.606], [6.478, 5.007, 10.473], [1.921, 10.391, 14.928], [7.672, 0.173, 7.297], [8.792, 7.31, 12.506], [0.144, 10.117, 7.504], [0.609, 8.67, 5.335], [5.844, 3.1, 6.634], [0.024, 8.908, 8.584], [0.727, 7.261, 6.136], [7.322, 1.73, 5.11], [6.148, 6.964, 17.25], [1.013, 7.723, 12.011], [0.555, 5.12, 11.92], [1.306, 0.767, 5.579], [0.179, 10.134, 5.874], [4.007, 9.009, 11.533], [0.671, 2.4, 7.552], [2.399, 6.108, 10.304], [3.73, 6.478, 6.402], [7.495, 7.1, 5.376], [4.949, 1.102, 9.589], [7.357, 3.101, 6.017], [8.166, 3.686, 17.257], [10.089, 0.174, 18.16], [7.319, 7.101, 23.462], [1.21, 3.558, 19.841], [2.697, 1.965, 10.525], [8.466, 1.852, 23.889], [7.828, 9.731, 16.693], [8.793, 3.603, 22.076], [7.667, 9.354, 19.494], [2.554, 10.414, 18.171], [3.216, 5.348, 23.887], [0.819, 3.599, 21.884], [0.78, 8.851, 23.842], [1.054, 0.021, 19.718], [6.287, 3.498, 16.341], [8.468, 8.85, 23.89], [6.2, 3.526, 19.806], [6.067, 3.604, 21.877], [3.743, 8.798, 18.657], [3.572, 1.748, 18.225], [0.976, 7.108, 19.838], [7.319, 3.602, 23.463], [3.222, 8.855, 23.886], [6.026, 8.853, 23.831], [4.658, 8.854, 22.356], [10.351, 3.827, 18.405], [9.91, 8.852, 22.367], [3.221, 1.852, 23.885], [0.11, 8.635, 16.45], [3.538, 3.602, 22.068], [10.202, 8.855, 20.125], [6.204, 5.524, 16.555], [4.849, 9.165, 20.215], [3.542, 7.102, 22.076], [10.176, 1.9, 20.123], [4.658, 1.854, 22.356], [7.322, 0.1, 23.463], [0.777, 1.853, 23.844], [9.91, 1.853, 22.368], [2.072, 3.6, 23.466], [6.287, 0.138, 19.8], [2.368, 7.176, 18.149], [8.791, 7.105, 22.071], [6.022, 5.353, 23.834], [2.072, 7.102, 23.467], [6.068, 7.1, 21.875], [0.821, 7.105, 21.882], [4.783, 4.918, 20.147], [3.542, 0.104, 22.069], [10.124, 5.464, 20.259], [2.166, 5.405, 19.952], [2.076, 0.101, 23.468], [6.576, 1.5, 15.986], [8.972, 8.812, 18.174], [2.64, 7.804, 15.539], [7.462, 1.817, 19.233], [4.898, 1.799, 20.136], [0.774, 5.356, 23.835], [7.58, 4.888, 19.69], [8.464, 5.354, 23.886], [4.655, 5.351, 22.358], [3.635, 5.334, 18.527], [6.026, 1.855, 23.83], [5.2, 10.494, 17.969], [10.198, 7.04, 18.25], [8.94, 5.359, 18.444], [6.294, 7.654, 14.089], [8.794, 0.102, 22.077], [0.82, 0.101, 21.887], [6.069, 0.101, 21.877], [9.275, 2.111, 18.224], [9.906, 5.355, 22.362], [3.446, 1.656, 16.169], [6.834, 7.52, 12.219], [4.599, 10.156, 14.953], [7.706, 7.124, 17.786], [5.182, 3.306, 17.978], [10.499, 10.475, 15.493], [6.129, 10.293, 16.277], [2.61, 3.527, 18.3], [2.855, 10.048, 11.25], [0.684, 3.823, 15.583], [2.191, 1.722, 19.868], [9.943, 3.692, 14.247], [0.478, 5.582, 16.116], [10.289, 9.389, 11.786], [4.944, 3.702, 14.907], [2.236, 8.797, 20.049], [4.344, 7.746, 14.603], [4.98, 7.003, 18.426], [3.43, 5.299, 16.548], [0.144, 2.276, 16.449], [9.879, 9.542, 13.815], [5.5, 8.194, 16.348], [1.326, 7.184, 16.526], [9.228, 4.878, 12.793]]}, "structure_after_r2SCAN": {"cell_angstrom": [10.5, 10.5, 29.0], "elements": "O O O O Si O Si O O O O O Si O O Si Si Si O Si Si O O O Si O Si O O Si O O O Si O O O O O Si Si O O Si O O O O O Si Si O O O O O O Si Si O Si O O O Si Si O O Si O O Si O O Hf Hf O O O O O O O O O Hf Hf O Hf O Hf Hf Hf Hf O O Hf O Hf O O O O O O O O Hf Hf O Hf Hf Hf O O O Hf O O O O O O Hf O Hf O O O O O O Hf Hf O O O Hf O O O O Hf Hf O Po O O O Po Ti O O Ti O O O Po O O Ti O O O O O Ti Po", "tags": "101100001101111010111001000011101101111100010001011101000000111001010010112112121122211212111222212212111212222211222221211211111212212111122212111111111111111111111111", "positions_angstrom": [[4.3, 7.998, 10.178], [8.443, 6.073, 7.652], [6.531, 5.301, 12.06], [5.369, 9.931, 11.706], [9.724, 2.888, 8.133], [2.887, 0.908, 7.837], [4.263, 3.494, 6.805], [10.034, 6.24, 5.642], [0.806, 9.247, 9.89], [3.186, 1.115, 13.213], [4.219, 4.968, 6.138], [10.239, 6.591, 9.94], [3.562, 1.771, 9.113], [5.068, 5.537, 9.89], [4.006, 5.753, 14.087], [7.697, 0.242, 5.663], [2.389, 0.843, 11.801], [8.454, 5.959, 6.018], [7.206, 1.241, 11.15], [0.962, 6.445, 11.037], [3.633, 4.371, 14.893], [3.634, 6.554, 8.0], [2.22, 6.694, 5.836], [8.861, 3.294, 11.608], [1.938, 1.7, 6.751], [7.77, 4.581, 5.428], [6.352, 8.117, 5.922], [4.83, 7.526, 5.778], [7.839, 5.755, 9.988], [6.015, 0.332, 10.532], [6.749, 3.46, 10.005], [3.028, 2.708, 6.049], [8.901, 8.779, 8.811], [9.176, 5.726, 9.053], [8.655, 2.882, 6.946], [9.005, 2.033, 9.339], [3.979, 8.006, 12.781], [2.235, 3.606, 14.469], [0.79, 0.62, 12.034], [7.985, 2.513, 10.516], [7.491, 9.409, 8.306], [9.236, 10.458, 5.219], [0.541, 7.594, 7.736], [3.283, 0.419, 14.746], [6.641, 9.567, 5.19], [3.904, 3.24, 8.398], [10.012, 4.357, 8.768], [6.744, 9.713, 9.658], [6.643, 8.289, 7.505], [3.816, 6.556, 9.6], [6.472, 4.985, 10.451], [1.864, 10.077, 14.755], [7.672, 0.173, 7.297], [8.759, 7.178, 12.51], [0.144, 10.117, 7.504], [0.609, 8.67, 5.335], [5.844, 3.1, 6.634], [0.024, 8.908, 8.584], [0.727, 7.261, 6.136], [7.322, 1.73, 5.11], [5.983, 6.566, 17.16], [0.958, 7.737, 12.042], [0.571, 5.126, 11.946], [1.306, 0.767, 5.579], [0.179, 10.134, 5.874], [4.07, 8.93, 11.497], [0.671, 2.4, 7.552], [2.406, 6.173, 10.33], [3.73, 6.478, 6.402], [7.495, 7.1, 5.376], [4.97, 1.091, 9.574], [7.357, 3.101, 6.017], [8.004, 3.288, 17.11], [9.929, -0.208, 18.027], [7.11, 6.674, 23.329], [1.013, 3.152, 19.717], [2.706, 1.868, 10.518], [8.257, 1.425, 23.757], [7.709, 9.343, 16.548], [8.584, 3.176, 21.944], [7.513, 8.997, 19.33], [2.387, 10.026, 18.033], [3.007, 4.921, 23.755], [0.61, 3.172, 21.751], [0.57, 8.424, 23.71], [0.888, -0.398, 19.599], [6.118, 3.13, 16.241], [8.259, 8.423, 23.757], [6.015, 3.129, 19.702], [5.858, 3.177, 21.744], [3.583, 8.386, 18.489], [3.41, 1.351, 18.163], [0.796, 6.687, 19.701], [7.11, 3.175, 23.331], [3.013, 8.428, 23.754], [5.817, 8.426, 23.698], [4.449, 8.427, 22.224], [10.162, 3.406, 18.264], [9.701, 8.425, 22.235], [3.012, 1.425, 23.753], [0.045, 8.252, 16.312], [3.329, 3.175, 21.936], [10.019, 8.434, 19.961], [6.101, 5.162, 16.405], [4.663, 8.749, 20.053], [3.333, 6.675, 21.944], [9.97, 1.498, 19.992], [4.449, 1.427, 22.224], [7.112, -0.327, 23.33], [0.568, 1.426, 23.712], [9.7, 1.426, 22.236], [1.862, 3.173, 23.334], [6.1, -0.278, 19.684], [2.212, 6.748, 18.007], [8.582, 6.678, 21.939], [5.812, 4.926, 23.701], [1.862, 6.675, 23.335], [5.859, 6.673, 21.742], [0.611, 6.678, 21.75], [4.575, 4.494, 20.031], [3.332, -0.322, 21.937], [9.924, 5.046, 20.111], [1.974, 4.989, 19.813], [1.867, -0.326, 23.336], [6.463, 1.137, 15.915], [8.824, 8.398, 18.04], [2.588, 7.501, 15.45], [7.268, 1.431, 19.115], [4.7, 1.383, 19.988], [0.565, 4.929, 23.702], [7.374, 4.492, 19.541], [8.255, 4.928, 23.754], [4.446, 4.924, 22.226], [3.458, 4.897, 18.403], [5.816, 1.428, 23.698], [5.044, 10.115, 17.847], [10.04, 6.609, 18.086], [8.761, 4.949, 18.324], [6.294, 7.45, 14.142], [8.585, -0.325, 21.944], [0.611, -0.326, 21.755], [5.86, -0.326, 21.744], [9.067, 1.701, 18.131], [9.696, 4.928, 22.23], [3.363, 1.333, 16.079], [6.817, 7.386, 12.282], [4.513, 9.816, 14.85], [7.531, 6.752, 17.695], [4.999, 2.962, 17.87], [10.505, 10.187, 15.486], [6.024, 9.935, 16.182], [2.408, 3.11, 18.166], [2.867, 9.91, 11.226], [0.704, 3.448, 15.445], [1.996, 1.314, 19.764], [9.99, 3.349, 14.091], [0.406, 5.221, 15.903], [10.22, 9.356, 11.756], [4.896, 3.382, 14.704], [2.057, 8.379, 19.881], [4.265, 7.478, 14.549], [4.816, 6.552, 18.323], [3.324, 4.873, 16.398], [0.093, 1.891, 16.278], [9.711, 9.569, 13.729], [5.294, 7.823, 16.313], [1.221, 6.817, 16.378], [9.317, 4.794, 12.877]]}, "run_times": ["melt and quench of 2 cells with the learned potential PET-MAD, 64 runs (168 atoms): 2,137 to 4,847 s each on 4 vCPUs (AMD EPYC, Intel Xeon).", "r²SCAN relaxation, 127 runs (168 atoms): 443 to 2,405 s each on 16 vCPUs (AMD EPYC, Intel Xeon).", "HSE06 single point, 4 runs (168 atoms): 873 to 1,854 s each on 16 vCPUs (AMD EPYC, Intel Xeon)."]}